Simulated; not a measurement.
{"material": "amorphous Si₆₃Ca₃₇ oxynitride with 52% N", "nominal_atomic_percent": {"Ca": 16.13, "N": 29.33, "O": 27.07, "Si": 27.47}, "how_its_cells_were_made": "The learned potential PET-MAD-S 1.6 cooled 6 melts of about 102 atoms (starting temperature 3600 to 4300 K) at 79 to 95 K/ps, with its pressure corrected to DFT's, to 45% of their starting temperature, and then to 300 K in a few ps. VASP, in r²SCAN+rVV10 without spin, then relaxed each glass's atoms and volume at 0 K. Springs kept the hot anions from pairing. So fast a quench leaves more disorder than a real glass has, and the composition may really crystallise or unmix.", "cells": 6, "density": {"method": "The volume that VASP's r²SCAN+rVV10 gave after the learned potential's quench.", "known_error": "It was 4% from the measured density (root mean square) in 45 oxide glasses and dense films.", "g_per_cm3": 2.92}, "thermal_conductivity": {"method": "Calculated by the harmonic theory of Allen and Feldman, in r²SCAN+rVV10 without spin, by our plane-wave PAW DFT code. That relaxed each cell's atoms again at its volume, to 0.003 eV/Å, and found its force constants by perturbation theory, at 500 eV and Γ. They were interpolated to 4×4×4 wavevectors, with the long-ranged forces of the Born charges. A mode's diffusivity sums its couplings to the others by the heat flux, and we gave that sum's delta function a Gaussian's standard deviation of 1.4 meV, which is four spacings of the lower half of the modes. The modes have Bose–Einstein statistics, and the structure is frozen at every temperature. Anharmonicity, the long free paths of sound waves, any electrons' heat and a film's interfaces are left out.", "known_error": "It usually reads low, and it failed its check on films. For about 55 bulk oxide glasses at room temperature, it gave a median 0.8 of the measured value, and 0.65 to 1.1 for eight in ten. About a quarter of those were measured as diffusivities, which we multiplied by our own heat capacities. For 19 oxide and nitride films the median was 0.8 too, but that range was 0.5 to 1.6, and it predicted the changes between one laboratory's films no better than assuming none. In–Zn and In–Ga–Zn oxides read 0.45 to 0.75, and no oxide of Hf or Zr could be checked. Other temperatures are nearly unchecked, and the cold values can be much lower still, as Si₃N₄'s was at 100 K.", "numerical_tests": "In tests on three to fourteen oxide cells each, other k-points, a higher cutoff or HSE06 moved the value at 300 K by under 2%. Twice the atoms moved Al₂O₃'s by 2%, and SiO₂'s by −1 ± 8%. VASP's force constants, with our own sum, agreed within 3% in two cells.", "at_300_k_w_per_m_k": 0.924, "its_standard_error_over_the_cells": 0.02, "by_cell_at_300_k_w_per_m_k": {"1": 0.863, "2": 0.97, "3": 0.894, "4": 0.922, "5": 0.949, "6": 0.944}, "thermal_diffusivity_at_300_k_mm2_per_s": 0.448, "by_temperature_w_per_m_k": {"100 K": 0.436, "150 K": 0.626, "200 K": 0.759, "250 K": 0.854, "300 K": 0.924, "400 K": 1.02, "500 K": 1.07, "600 K": 1.11}}, "minimum_thermal_conductivity": {"method": "Cahill and Pohl's formula, for comparison, with the speeds of sound from Voigt's averages of VASP's r²SCAN+rVV10 elastic constants. For those a learned potential proposed how the ions follow a strain.", "known_error": "For about 75 oxides and nitrides, the value at 300 K was a median 1.0 times the measured one, and 0.7 to 1.6 for eight in ten. Such cells' Young's moduli average about a fifth under the measured ones, so the speeds are probably a tenth low.", "longitudinal_and_transverse_speeds_km_per_s": [7.44, 4.06], "at_300_k_w_per_m_k": 1.3, "at_high_temperature_w_per_m_k": 1.6}, "thermodynamics": {"method": "Our harmonic sums over the same r²SCAN+rVV10 modes of our DFT code, at constant volume.", "known_error": "They weren't checked against measurements. They leave out anharmonicity, expansion, the glass transition and the configurational entropy.", "heat_capacity_j_per_g_k": {"100 K": 0.245, "150 K": 0.396, "200 K": 0.521, "250 K": 0.623, "300 K": 0.705, "400 K": 0.825, "500 K": 0.902, "600 K": 0.953}, "vibrational_entropy_at_300_k_j_per_k_and_mole_of_atoms": 14.7, "zero_point_energy_mev_per_atom": 92.9}, "vibrations": {"method": "Our sums over the same harmonic r²SCAN+rVV10 modes and Allen–Feldman diffusivities of our DFT code, with the cells pooled. A participation ratio is 1 where all atoms share a mode's energy equally.", "known_error": "They weren't checked against measurements. In four cells of various glasses, VASP's wavenumbers agreed within about 5 cm⁻¹ (root mean square). So small a cell describes the lowest band poorly, and overstates a localised mode's participation ratio.", "columns": ["per cent of the modes", "their mean diffusivity in mm²/s", "per cent of the conductivity at 300 K", "their mean participation ratio at Γ", "per cent of the infrared intensity at Γ, by the Born charges of every cell"], "by_wavenumber_per_cm": {"0 to 100": [4.3, 0.934, 13.9, 0.23, 0.6], "100 to 200": [13.9, 0.598, 27.8, 0.3, 3.1], "200 to 300": [14.5, 0.51, 22.9, 0.41, 5.2], "300 to 400": [13.3, 0.406, 15.1, 0.47, 5.3], "400 to 500": [11.9, 0.337, 9.6, 0.42, 8.9], "500 to 600": [7.9, 0.257, 4.2, 0.36, 6.6], "600 to 700": [6.5, 0.182, 2.0, 0.25, 5.6], "700 to 800": [6.4, 0.165, 1.4, 0.22, 11.8], "800 to 900": [6.6, 0.186, 1.3, 0.18, 19.4], "900 to 1000": [6.5, 0.206, 1.1, 0.16, 16.0], "1000 to 1100": [5.1, 0.212, 0.6, 0.11, 11.9], "1100 to 1200": [2.2, 0.161, 0.2, 0.06, 4.0], "1200 to 1300": [0.6, 0.052, 0.0, 0.02, 1.6], "1300 to 1400": [0.1, 0.017, 0.0, 0.02, 0.1]}}, "dielectric_response": {"method": "Perturbation theory in r²SCAN+rVV10 by our DFT code, on a shifted 2×2×2 mesh, with the ions' part from the harmonic modes at Γ. One soft mode can dominate that part in a cell, so these are medians over every cell.", "known_error": "These weren't themselves checked against measurements. In 356 oxide cells both constants were a median 2% above those of a method in VASP, whose static constant erred by about 25% against measured oxides. That one was 1.6 to 1.8 times too high for five of nine films with much La or Zr, and only 0.4 to 0.6 of the four highest measured constants, those of Nb₂O₅, SrTa₂O₆, LaLuO₃ and a bismuth borate.", "electronic_dielectric_constant": 3.4, "static_dielectric_constant": 10.3, "mean_born_charges_e": {"Ca": 2.4, "N": -2.32, "O": -1.99, "Si": 3.04}}, "run_times": ["r²SCAN+rVV10 relaxation, perturbation theory with a field and Allen–Feldman sums in our DFT code, 6 runs (101 to 103 atoms): 334 to 475 s each on 16 vCPUs (AMD EPYC)."]}